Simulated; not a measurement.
{"formula": "Y6RhS4", "space_group": "Cmcm", "property": "magnetic moments under pressure", "method": {"name": "r²SCAN, from cells of slightly less and more volume with the shape and atoms relaxed, at 0 K", "program": "dft", "known_error": "In our tests of r²SCAN on three strongly magnetic metals, the net moment's fall with pressure was within 12% of the measured one in two of them, but three times too small in YFe₂, and in 29 crystals whose d ln m/d ln V was 1 or more, another meta-GGA found no magnetic order in half, and typically differed by a factor of two in the rest."}, "caution": "The crystal's structure or ground state is in some doubt; see the notes after the results.", "structure": {"cell": {"a": 3.839, "b": 12.903, "c": 20.159}, "sites": [["Y", "4a", 0, 0, 0], ["Y", "4c", 0, 0.1763, 0.25], ["Y", "8f", 0, 0.273, 0.5883], ["Y", "8f", 0, 0.4407, 0.1665], ["Rh", "4c", 0, 0.8309, 0.25], ["S", "8f", 0, 0.0856, 0.1236], ["S", "8f", 0, 0.36, 0.0384]], "relaxed_in": "r²SCAN", "starting_structure": "a guess, made by putting other elements into another crystal's structure, and relaxing or resizing it with learned potentials"}, "values": {"log_moment_slope_with_log_volume": 1.09, "hydrostatic_bulk_modulus_GPa": 85.2}, "ground_state": {"method": "r²SCAN", "program": "dft", "energy_above_hull_meV_per_atom": 0, "magnetic_order": "ferromagnetic", "kind_of_order_is_decided_in_this_method": false}, "notes_on_the_results": {"notes": ["With 2% less and more volume (steps of 0.02 in ln V), and the shape and atoms relaxed, in the same magnetic order, the pressure changes by +1.78 and −1.63 GPa, which is a bulk modulus of 85.2 GPa. Each 1% of volume changes a by 0.30%, b by 0.34% and c by 0.36%.", "The integral of the spin density's size, which is 0.06 μB per atom, changes by −2.40% when squeezed and by +1.95% when stretched, so d ln m/d ln V is 1.09. The net moment changes by −0.008 and +0.004 μB per formula unit.", "The remaining notes are on the crystal's structure and ground state.", "The magnetic order is undecided, since no order with opposed spins was tried. DFT often gives a metal weak moments that the real one lacks, so this one's may not be real."]}, "run_times": {"this_property": ["r²SCAN relaxation in a fixed cell, 6 runs (22 atoms, 216 k-points, spin-polarised): from 1.8 min (3 steps) to 6.4 min (4 steps) on 16 vCPUs (Intel Xeon), summing to 29 min."]}}